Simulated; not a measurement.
{"formula": "B4C", "space_group": "Cm", "property": "dielectric response", "method": {"name": "r²SCAN perturbation theory, at 0 K", "program": "dft", "known_error": "In our tests against measurements, in r²SCAN, electronic permittivities of main-group and closed-shell compounds were typically 4% too high (65 crystals), and static ones under 20 were 4% off (85, mostly measured at room temperature)."}, "notes": ["The indices and the reflectance, at normal incidence, hold well below the gap and above the vibrations, and the polarisability is by Clausius and Mossotti's relation. A single permittivity is a mean over directions, and the single index and the reflectance follow from the mean electronic permittivity. The principal indices are listed lowest first, and the birefringence is their spread.", "Tensors have x along a and y in the plane of a and b, and a Born tensor is that of the atom at its site's listed position, with a row for each direction of the field. An element's sites are numbered in the structure's order.", "The listed frequencies are harmonic, at Γ and transverse, with each degenerate set given once. Stability away from Γ wasn't calculated.", "The static permittivity is for a cell that keeps its shape, so it leaves out any part from a piezoelectric strain.", "The remaining notes are on the crystal's structure and ground state.", "The gap in r²SCAN is typically 20 to 30% too narrow, by our tests."], "values": {"static_permittivity": 7.82, "electronic_permittivity": 6.77, "ionic_permittivity": 1.04, "refractive_index": 2.6, "principal_refractive_indices": [2.579, 2.611, 2.619], "birefringence": 0.04, "reflectance_below_the_gap": 0.198, "electronic_polarisability_Å3_per_formula_unit": 5.67, "static_permittivity_tensor": [[7.25, 0, 0], [0, 8.2, 0], [0, 0, 8.0]], "electronic_permittivity_tensor": [[6.83, 0, -0.07], [0, 6.82, 0], [-0.07, 0, 6.68]], "born_charges_e": [{"site": "B1", "mean": 0.5, "tensor": [[0.57, 0, 0.72], [0, -0.12, 0], [0.44, 0, 1.04]]}, {"site": "B2", "mean": 0.33, "tensor": [[0.23, 0, -0.32], [0, -0.06, 0], [-0.4, 0, 0.83]]}, {"site": "B3", "mean": 0.23, "tensor": [[0.3, 0, 0.75], [0, -0.3, 0], [0.5, 0, 0.69]]}, {"site": "B4", "mean": 2.39, "tensor": [[3.06, 0, -0.82], [0, 1.96, 0], [-0.7, 0, 2.17]]}, {"site": "B5", "mean": -0.2, "tensor": [[0.02, -0.26, -0.07], [-0.26, -0.22, -0.05], [0.04, -0.12, -0.4]]}, {"site": "B6", "mean": 0.47, "tensor": [[-0.04, -0.01, -0.14], [-0.19, 1.03, -0.6], [0.02, -0.59, 0.42]]}, {"site": "B7", "mean": 0.15, "tensor": [[-0.31, 0.03, -0.05], [0.29, 0.7, 0.51], [0.1, 0.57, 0.07]]}, {"site": "B8", "mean": 0.07, "tensor": [[0.29, 0.32, -0.11], [0.3, 0.03, 0.07], [-0.02, 0.14, -0.12]]}, {"site": "C1", "mean": -0.71, "tensor": [[-0.67, 0, 0.28], [0, -0.66, 0], [0.15, 0, -0.81]]}, {"site": "C2", "mean": -1.88, "tensor": [[-1.77, 0, 0.08], [0, -1.94, 0], [-0.02, 0, -1.93]]}, {"site": "C3", "mean": -1.85, "tensor": [[-1.65, 0, 0.03], [0, -1.98, 0], [-0.24, 0, -1.93]]}], "infrared_active_frequencies_cm-1": [390, 424, 444, 475, 492, 499, 514, 534, 541, 556, 570, 594, 625, 694, 702, 719, 722, 729, 736, 736, 766, 784, 805, 808, 818, 840, 840, 854, 865, 867, 887, 965, 1000, 1035, 1049, 1068, 1068, 1089, 1095, 1109, 1132, 1620], "permittivity_that_each_adds": [0.24, 0.25, 0.01, 0.0, 0.0, 0.0, 0.0, 0.0, 0.0, 0.0, 0.0, 0.02, 0.01, 0.0, 0.0, 0.0, 0.06, 0.0, 0.01, 0.0, 0.0, 0.02, 0.0, 0.0, 0.0, 0.0, 0.0, 0.01, 0.0, 0.01, 0.01, 0.01, 0.0, 0.01, 0.0, 0.01, 0.09, 0.03, 0.02, 0.09, 0.02, 0.09], "other_optical_frequencies_cm-1": [], "highest_polar_longitudinal_frequency_cm-1": 1651}, "measured": ["Measured on B4C (alloy, R-3m): highest zone-centre phonon 1590 cm⁻¹ (infrared spectroscopy).", "Measured on B4C (R-3m): refractive index 3.19 (at 18500 nm).", "Measured on B4C (rhombohedral, R-3m): static permittivity 10."], "structure": {"cell": {"a": 8.753, "b": 5.594, "c": 5.045, "beta": 118.8}, "sites": [["B", "2a", 0, 0, 0], ["B", "2a", 0.1852, 0, 0.6568], ["B", "2a", 0.3834, 0, 0.6312], ["B", "2a", 0.6939, 0, 0.8083], ["B", "4b", 0.0249, 0.1625, 0.324], ["B", "4b", 0.1327, 0.2568, 0.1185], ["B", "4b", 0.2509, 0.2543, 0.5141], ["B", "4b", 0.3566, 0.161, 0.304], ["C", "2a", 0.1965, 0, 0.9944], ["C", "2a", 0.5729, 0, 0.9232], ["C", "2a", 0.8177, 0, 0.701]], "relaxed_in": "r²SCAN", "starting_structure": "a calculated one from the Alexandria database"}, "ground_state": {"method": "r²SCAN", "program": "dft", "energy_above_hull_meV_per_atom": 0, "magnetic_order": "none"}, "notes_on_the_results": {"notes": ["Of the 1.04 that the ions add to the mean permittivity, 0.25 comes from the vibration at 424 cm⁻¹ (kinetic energy 98% B), 0.24 from that at 390 cm⁻¹ (92% B) and 0.09 from that at 1109 cm⁻¹ (70% B and 30% C). The polar vibrations' mean frequency, weighted by what each adds and taken over inverse squares, is 533 cm⁻¹.", "The lowest optical vibration's kinetic energy is 92% B, and the highest one's 64% B and 36% C."]}, "run_times": {"this_property": ["r²SCAN DFPT Γ-point phonons, permittivity and Born charges with their ground state (15 atoms, 80 k-points, 96-point k-mesh for the field's response in a reduced basis): 5.4 min on 16 vCPUs (AMD EPYC)."]}}